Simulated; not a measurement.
{"formula": "MgW4Ir5", "space_group": "P4/mmm", "property": "plasma frequency and Fermi velocity", "method": {"name": "r²SCAN", "program": "The DFT code and BoltzTraP2 26.3.1", "known_error": "In our tests on 28 metals, its plasma frequencies missed the measured ones by 13% in the median and were mostly too high, most of all in the magnets Fe and FeSn, at 1.7 and 2.6 times the measured."}, "notes": ["BoltzTraP2 interpolated the bands from 364 irreducible k-points. The sums over the Fermi surface are at 300 K, without spin–orbit coupling. The plasma frequency is Drude's, unscreened. All electrons are taken to have one mean free path λ, which isn't calculated. Correlations that make electrons heavier are left out."], "structure": {"cell": {"a": 2.793, "c": 19.103}, "sites": [["Mg", "1a", 0, 0, 0], ["W", "2g", 0, 0, 0.1953], ["W", "2g", 0, 0, 0.3985], ["Ir", "1d", 0.5, 0.5, 0.5], ["Ir", "2h", 0.5, 0.5, 0.1011], ["Ir", "2h", 0.5, 0.5, 0.2982]], "relaxed_in": "r²SCAN", "starting_structure": "a calculated one from the Alexandria database"}, "values": {"plasma_frequency_eV": 6.3, "rms_fermi_velocity_1e5_m_per_s": 7.14, "resistivity_times_mean_free_path_1e-16_ohm_m2": 9.27, "lowest_plasma_frequency_eV": 4.8, "highest_plasma_frequency_eV": 6.93, "resistivity_times_mean_free_path_along_best_axis_1e-16_ohm_m2": 7.65, "resistivity_times_mean_free_path_along_worst_axis_1e-16_ohm_m2": 16.1}, "ground_state": {"method": "r²SCAN", "program": "dft", "energy_above_hull_meV_per_atom": 17, "magnetic_order": "none"}, "notes_on_the_results": {"notes": ["The plasma frequency is 6.93 eV in the ab plane and 4.80 along c, with a root mean square of 6.30. On their own k-mesh, these sums have 0.44 states per eV and atom at the Fermi level.", "The resistivity times λ is 7.65 × 10⁻¹⁶ Ω m² in the ab plane and 16.1 along c, with a harmonic mean of 9.27."]}, "run_times": {"this_property": ["r²SCAN single point with band energies (10 atoms, 288 k-points, bands at 77 k-points): 21 s on 4 vCPUs (AMD EPYC).", "r²SCAN single point with band energies, 4 runs (10 atoms, 288 k-points): from 9 s (bands at 161 k-points) to 17 s (bands at 320 k-points) on 16 vCPUs (AMD EPYC), summing to 56 s.", "BoltzTraP2, band interpolation and Boltzmann transport, 3 runs (10 atoms, 14 bands): from 15 s (77 irreducible k-points) to 19 s (161 irreducible k-points) on 4 vCPUs (AMD EPYC), summing to 51 s.", "Together these used 20 vCPU-minutes."]}}